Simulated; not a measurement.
{"formula": "La6ZnGe", "space_group": "I4/mmm", "property": "Bader charges", "method": {"name": "r²SCAN, with Bader's analysis of the density", "program": "our DFT code", "known_error": "In our tests on over 100 crystals, our DFT code's and VASP's mean charges of an element differed by 0.01 e in the median, and by about 0.3 e at most, in perchlorates, where our DFT code's match a calculation with all the electrons."}, "notes": ["Sites are numbered by element in the order of the structure's list, and are given only where an element's atoms differ by 0.05 e or more.", "A Bader charge is not an oxidation state: in a salt it's usually smaller, and in an alloy it also counts how the atoms share the space.", "Our own script averages the atoms' charges, and gives any maximum of the density on a bond between two like atoms of a non-metal or metalloid to those atoms.", "Electrons between the atoms, as in an electride, count as an atom's unless the density has a maximum there."], "values": {"mean_charges_e": {"La": 0.45, "Zn": -1.05, "Ge": -1.65}, "charges_of_unlike_sites_e": {"La1": 0.12, "La2": 0.61}, "mean_basin_volumes_Å3": {"La": 31.0, "Zn": 28.0, "Ge": 30.3}}, "structure": {"cell": {"a": 5.601, "c": 15.562}, "sites": [["La", "4e", 0, 0, 0.2759], ["La", "8g", 0, 0.5, 0.1046], ["Zn", "2a", 0, 0, 0], ["Ge", "2b", 0, 0, 0.5]], "relaxed_in": "r²SCAN", "starting_structure": "a calculated one from the Alexandria database"}, "ground_state": {"method": "r²SCAN", "program": "our DFT code", "energy_above_hull_meV_per_atom": 93, "magnetic_order": "none"}, "run_times": {"this_property": ["Our DFT code, r²SCAN single point with Bader charges (8 atoms, 392 k-points): 42 s on 4 vCPUs (Intel Xeon)."]}}